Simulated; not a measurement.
{"formula": "SrGaBrCl2", "space_group": "P2_1/m", "property": "spin–orbit splittings at the band edges", "method": {"name": "r²SCAN with spin–orbit coupling", "program": "dft", "known_error": "In our tests on 11 semiconductors with no atom heavier than tellurium, r²SCAN's split-off energies were typically 5% under the measured ones (in Carrier and Wei, arXiv:cond-mat/0403409), while its gaps are usually too narrow, and its spin splittings have had only one test against measurement (Sakano et al., arXiv:1205.3005)."}, "notes": ["The bands, and so the gap, were made self-consistent with spin–orbit coupling, with no atom moved.", "The crystal has an inversion, which with time reversal keeps every level twofold, so no band's spins are split.", "Coordinates of k are in the reciprocal axes of the conventional cell.", "The remaining notes are on the crystal's structure and ground state.", "The gap of a halide in r²SCAN+rVV10 is typically 25 to 35% too narrow, by our tests."], "values": {"r²SCAN_gap_without_the_coupling_eV": 3.7, "r²SCAN_gap_with_the_coupling_eV": 3.69, "valence_top_at": "Γ", "conduction_bottom_at": "zone-boundary point k = (0.5, 0, 0)", "valence_spin_splitting_meV": 0, "valence_spin_splitting_coefficient_α_eV_Å": 0, "conduction_spin_splitting_meV": 0, "conduction_spin_splitting_coefficient_α_eV_Å": 0}, "structure": {"cell": {"a": 7.724, "b": 4.601, "c": 9.401, "beta": 103.2}, "sites": [["Sr", "2e", 0.2457, 0.25, 0.4346], ["Ga", "2e", 0.7609, 0.25, 0.0103], ["Br", "2e", 0.8346, 0.25, 0.3669], ["Cl", "2e", 0.1221, 0.25, 0.1129], ["Cl", "2e", 0.577, 0.25, 0.6611]], "relaxed_in": "r²SCAN+rVV10", "starting_structure": "a calculated one from the Alexandria database"}, "ground_state": {"method": "r²SCAN+rVV10", "program": "dft", "energy_above_hull_meV_per_atom": 146, "magnetic_order": "none"}, "notes_on_the_results": {"notes": ["Without the coupling, neither edge is a threefold level that lies clear of the other bands, so no split-off energy is given."]}, "run_times": {"this_property": ["r²SCAN single point, 2 runs (10 atoms): 14 s (32 k-points) and 26 s (120 k-points) on 4 vCPUs (Intel Xeon).", "r²SCAN single point with band energies (10 atoms, 32 k-points, bands at 88 k-points): 8 s on 16 vCPUs (Intel Xeon).", "r²SCAN single point with band energies, 2 runs (10 atoms, 32 k-points): 14 s (bands at 20 k-points) and 20 s (bands at 22 k-points) on 4 vCPUs (Intel Xeon).", "r²SCAN+SOC single point with band energies (10 atoms, 32 k-points, with a search for the band edges over many further k-points): 11 s on 16 vCPUs (Intel Xeon).", "Together these used 10 vCPU-minutes."]}}